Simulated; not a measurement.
{"series": "Ions by the loss of Me from GaMeₙ, in the gas", "what_changes": "the number of Me ligands, n", "about": "These values are gathered from the members' own records, and the series may have further members that aren't given here. A pair of members is compared in the methods that have both. The methods disagree on it if two put it in opposite orders, each by more than any stated margin, and it's otherwise too close to tell if one is within that margin. Signs are counted likewise. A percentage is null where the mean size is within the margin. Agreement between methods doesn't show that they're right.", "quantities": [{"quantity": "the threshold at 0 K of dissociative attachment, with the electron on what is lost, in eV", "methods_and_checks": ["A threshold is the least energy that an electron has to bring for the parts at rest, with no barrier or resonance calculated, and a negative one means that the step gives out energy. Single points in PySCF, in a triple-zeta basis with diffuse functions (quadruple zeta for CCSD(T)), on ωB97X-D3(BJ) structures, with a shared spin–orbit shift and, unless the value is vertical, zero-point energy. A member may never have been made. Each ion has the lowest form that any start reached. Other isomers weren't searched for, and may lie lower. Thresholds of attachment aren't checked against measurements."], "members": [{"member": "e⁻ + GaMe → Ga + CH3⁻", "ωB97M-V": 2.62, "PBE0-D3(BJ)": 2.68, "r²SCAN-D4": 2.62, "B2GP-PLYP-D3(BJ)": 2.68, "CCSD(T)": 2.61}, {"member": "e⁻ + GaMe2 → GaMe + CH3⁻", "ωB97M-V": 1.31, "PBE0-D3(BJ)": 1.52, "r²SCAN-D4": 1.55, "B2GP-PLYP-D3(BJ)": 1.43, "CCSD(T)": 1.3}, {"member": "e⁻ + GaMe3 → GaMe2 + CH3⁻", "ωB97M-V": 3.18, "PBE0-D3(BJ)": 3.2, "r²SCAN-D4": 3.11, "B2GP-PLYP-D3(BJ)": 3.22, "CCSD(T)": 3.21}], "agreement": {"margin": 0.05, "all methods": {"on_each_member's_sign": {"agree": 3, "disagree": 0}, "on_each_pair's_order": {"agree": 3, "disagree": 0}}, "PBE0-D3(BJ) against ωB97M-V": {"on_each_member's_sign": {"agree": 3, "disagree": 0}, "on_each_pair's_order": {"agree": 3, "disagree": 0}, "mean_difference": 0.0967, "mean_absolute_difference_as_percent_of_the_mean_size": 4.1, "mean_absolute_difference_in_changes_between_members_as_percent_of_their_mean_size": 10.2}, "r²SCAN-D4 against ωB97M-V": {"on_each_member's_sign": {"agree": 3, "disagree": 0}, "on_each_pair's_order": {"agree": 3, "disagree": 0}, "mean_difference": 0.0567, "mean_absolute_difference_as_percent_of_the_mean_size": 4.4, "mean_absolute_difference_in_changes_between_members_as_percent_of_their_mean_size": 16.6}, "B2GP-PLYP-D3(BJ) against ωB97M-V": {"on_each_member's_sign": {"agree": 3, "disagree": 0}, "on_each_pair's_order": {"agree": 3, "disagree": 0}, "mean_difference": 0.0733, "mean_absolute_difference_as_percent_of_the_mean_size": 3.1, "mean_absolute_difference_in_changes_between_members_as_percent_of_their_mean_size": 4.3}, "CCSD(T) against ωB97M-V": {"on_each_member's_sign": {"agree": 3, "disagree": 0}, "on_each_pair's_order": {"agree": 3, "disagree": 0}, "mean_difference": 0.00333, "mean_absolute_difference_as_percent_of_the_mean_size": 0.7, "mean_absolute_difference_in_changes_between_members_as_percent_of_their_mean_size": 2.1}}}, {"quantity": "the threshold at 0 K of dissociative ionisation, in eV", "methods_and_checks": ["A threshold is the least energy that an electron has to bring for the parts at rest, with no barrier or resonance calculated, and a negative one means that the step gives out energy. Single points in PySCF, in a triple-zeta basis with diffuse functions (quadruple zeta for CCSD(T)), on ωB97X-D3(BJ) structures, with a shared spin–orbit shift and, unless the value is vertical, zero-point energy. A member may never have been made. Each ion has the lowest form that any start reached. Other isomers weren't searched for, and may lie lower. The check that follows covers only the members that are marked as within it. On 16 measured thresholds of dissociative ionisation (of halomethanes, three hydrides and three carbonyls), ωB97M-V is off by a mean of 0.25 eV (2.1%), which passes the limit of 3% that was set beforehand, as do its trends."], "members": [{"member": "e⁻ + GaMe → Ga⁺ + CH3 + 2 e⁻", "ωB97M-V": 8.59, "PBE0-D3(BJ)": 8.64, "r²SCAN-D4": 8.66, "B2GP-PLYP-D3(BJ)": 8.58, "CCSD(T)": 8.64}, {"member": "e⁻ + GaMe2 → GaMe⁺ + CH3 + 2 e⁻", "ωB97M-V": 9.18, "PBE0-D3(BJ)": 9.17, "r²SCAN-D4": 9.15, "B2GP-PLYP-D3(BJ)": 9.14, "CCSD(T)": 9.24}, {"member": "e⁻ + GaMe3 → GaMe2⁺ + CH3 + 2 e⁻", "ωB97M-V": 9.12, "PBE0-D3(BJ)": 9.04, "r²SCAN-D4": 8.98, "B2GP-PLYP-D3(BJ)": 9.05, "CCSD(T)": 9.22}], "agreement": {"margin": 0.05, "all methods": {"on_each_member's_sign": {"agree": 3, "disagree": 0}, "on_each_pair's_order": {"agree": 2, "disagree": 0, "too_close_to_tell": 1}}, "PBE0-D3(BJ) against ωB97M-V": {"on_each_member's_sign": {"agree": 3, "disagree": 0}, "on_each_pair's_order": {"agree": 3, "disagree": 0}, "mean_difference": -0.0133, "mean_absolute_difference_as_percent_of_the_mean_size": 0.5, "mean_absolute_difference_in_changes_between_members_as_percent_of_their_mean_size": 22.0}, "r²SCAN-D4 against ωB97M-V": {"on_each_member's_sign": {"agree": 3, "disagree": 0}, "on_each_pair's_order": {"agree": 3, "disagree": 0}, "mean_difference": -0.0333, "mean_absolute_difference_as_percent_of_the_mean_size": 0.9, "mean_absolute_difference_in_changes_between_members_as_percent_of_their_mean_size": 35.6}, "B2GP-PLYP-D3(BJ) against ωB97M-V": {"on_each_member's_sign": {"agree": 3, "disagree": 0}, "on_each_pair's_order": {"agree": 3, "disagree": 0}, "mean_difference": -0.04, "mean_absolute_difference_as_percent_of_the_mean_size": 0.4, "mean_absolute_difference_in_changes_between_members_as_percent_of_their_mean_size": 10.2}, "CCSD(T) against ωB97M-V": {"on_each_member's_sign": {"agree": 3, "disagree": 0}, "on_each_pair's_order": {"agree": 2, "disagree": 0, "too_close_to_tell": 1}, "mean_difference": 0.07, "mean_absolute_difference_as_percent_of_the_mean_size": 0.8, "mean_absolute_difference_in_changes_between_members_as_percent_of_their_mean_size": 8.5}}}, {"quantity": "the threshold at 0 K of dissociative attachment, with the electron on what remains, in eV", "methods_and_checks": ["A threshold is the least energy that an electron has to bring for the parts at rest, with no barrier or resonance calculated, and a negative one means that the step gives out energy. Single points in PySCF, in a triple-zeta basis with diffuse functions (quadruple zeta for CCSD(T)), on ωB97X-D3(BJ) structures, with a shared spin–orbit shift and, unless the value is vertical, zero-point energy. A member may never have been made. Each ion has the lowest form that any start reached. Other isomers weren't searched for, and may lie lower. Thresholds of attachment aren't checked against measurements."], "members": [{"member": "e⁻ + GaMe → Ga⁻ + CH3", "note": "One determinant may give only part of the spin–orbit lowering of the free Ga⁻, so thresholds that produce it may be too high.", "ωB97M-V": 2.49, "PBE0-D3(BJ)": 2.27, "r²SCAN-D4": 2.07, "B2GP-PLYP-D3(BJ)": 2.46, "CCSD(T)": 2.41}, {"member": "e⁻ + GaMe3 → GaMe2⁻ + CH3", "ωB97M-V": 2.25, "PBE0-D3(BJ)": 2.24, "r²SCAN-D4": 2.09, "B2GP-PLYP-D3(BJ)": 2.24, "CCSD(T)": 2.22}], "agreement": {"margin": 0.05, "all methods": {"on_each_member's_sign": {"agree": 2, "disagree": 0}, "on_each_pair's_order": {"agree": 0, "disagree": 0, "too_close_to_tell": 1}}, "PBE0-D3(BJ) against ωB97M-V": {"on_each_member's_sign": {"agree": 2, "disagree": 0}, "on_each_pair's_order": {"agree": 0, "disagree": 0, "too_close_to_tell": 1}, "mean_difference": -0.115, "mean_absolute_difference_as_percent_of_the_mean_size": 4.9, "mean_absolute_difference_in_changes_between_members_as_percent_of_their_mean_size": 87.5}, "r²SCAN-D4 against ωB97M-V": {"on_each_member's_sign": {"agree": 2, "disagree": 0}, "on_each_pair's_order": {"agree": 0, "disagree": 0, "too_close_to_tell": 1}, "mean_difference": -0.29, "mean_absolute_difference_as_percent_of_the_mean_size": 12.2, "mean_absolute_difference_in_changes_between_members_as_percent_of_their_mean_size": 108.3}, "B2GP-PLYP-D3(BJ) against ωB97M-V": {"on_each_member's_sign": {"agree": 2, "disagree": 0}, "on_each_pair's_order": {"agree": 1, "disagree": 0}, "mean_difference": -0.02, "mean_absolute_difference_as_percent_of_the_mean_size": 0.8, "mean_absolute_difference_in_changes_between_members_as_percent_of_their_mean_size": 8.3}, "CCSD(T) against ωB97M-V": {"on_each_member's_sign": {"agree": 2, "disagree": 0}, "on_each_pair's_order": {"agree": 1, "disagree": 0}, "mean_difference": -0.055, "mean_absolute_difference_as_percent_of_the_mean_size": 2.3, "mean_absolute_difference_in_changes_between_members_as_percent_of_their_mean_size": 20.8}}}]}